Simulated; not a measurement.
{"formula": "CuAg4", "space_group": "P4/nmm", "property": "orbital make-up of the electronic states", "method": {"name": "r²SCAN, with Löwdin's projections of the states", "program": "our DFT code", "known_error": "In our tests on 61 crystals, our DFT code and VASP agreed within 0.05 eV on a centre and 1 point on a share nine times in ten, but another choice of orbitals often changes a share by 10 to 60% of itself, and typically moves a centre by 0.1 eV, or by 0.3 for an early metal's d and 0.7 for a metal's p."}, "notes": ["Our DFT code projects the states on free atoms' orbitals, made orthogonal by Löwdin's method, and our own script averages over energy, so counts and shares are approximate.", "A shell's centre is the mean energy of the middle 80% of its filled states, over all its element's atoms, and its marks are the means around their 10% and 90% points. Its count includes its share of the bonds, so a formally empty shell has one too.", "Energies are from the Fermi level, and states are counted down to −12 eV. A shell may have gaps between its marks, so its centre is a mean and needn't be a level. Weight in a distant band can pull a mark far out, and the centre too.", "Densities of states are of both spins, and are converged to about 5%, except beside narrow peaks and in dips. Those at the Fermi level are averaged over about 0.1 eV, so beside a steep edge they take in its tail."], "caution": "Some of these results are doubtful; see the notes after them.", "values": {"filled_shells": {"Cu 3d": {"electrons_per_atom": 9.8, "centre_eV": -2.81, "lower_mark_eV": -4.4, "upper_mark_eV": -1.9}, "Ag 4d": {"electrons_per_atom": 9.9, "centre_eV": -4.8, "lower_mark_eV": -6.2, "upper_mark_eV": -3.4}}, "states_at_the_fermi_level_per_eV_per_atom": 0.26, "mean_states_per_eV_per_atom_in_ranges_from_the_fermi_level": {"−1.5 to 0 eV": 0.26, "−0.3 to 0 eV": 0.27, "0 to 0.3 eV": 0.27, "0 to 1.5 eV": 0.26}, "shares_at_the_fermi_level_percent": {"Ag 4d": 12, "Cu 3d": 6, "the rest": 82}, "states_at_the_fermi_level_per_eV_per_atom_of_its_element": {"Cu 3d": 0.082, "Ag 4d": 0.039}}, "structure": {"origin_choice": 2, "cell": {"a": 2.892, "c": 19.272}, "sites": [["Cu", "2c", 0.25, 0.25, 0.0353], ["Ag", "2c", 0.25, 0.25, 0.2329], ["Ag", "2c", 0.25, 0.25, 0.4466], ["Ag", "2c", 0.25, 0.25, 0.6602], ["Ag", "2c", 0.25, 0.25, 0.8744]], "relaxed_in": "r²SCAN", "starting_structure": "a calculated one from the Open Quantum Materials Database"}, "ground_state": {"method": "r²SCAN", "program": "our DFT code", "energy_above_hull_meV_per_atom": 32, "magnetic_order": "none"}, "notes_on_the_results": {"notes": ["Within 1.5 eV of the Fermi level the density of states, per eV and atom and averaged over about 0.1 eV, is highest (0.29) at the lower end of that range. Within 1.5 eV of the Fermi level it is lowest (0.24) at −0.45 eV.", "The rest of the states lies in shells that aren't named, such as most elements' outer s, or in no orbital, as between the atoms. At the Fermi level it is so large that the named shells are a poor description. Most metals' empty p shells aren't projected on, so their neighbours' counts and shares take in part of that weight."]}, "run_times": {"this_property": ["Our DFT code, r²SCAN single point with density of states (10 atoms, 432 k-points, 2,116-point k-mesh for the density of states): 40 s on 16 vCPUs (Intel Xeon)."]}}